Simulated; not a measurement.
{"formula": "Rb2AcPuTe4", "space_group": "P2/m", "property": "a calculation that gave no result", "of": {"calculation": "an absorption spectrum", "settings": {"gap": "HSE06", "wavelength": 589, "thickness": 500}}, "method": {"name": "an absorption spectrum, for the crystal as relaxed in r²SCAN+rVV10", "program": "dft"}, "notes": ["The remaining notes are on the crystal's structure and ground state.", "A partly filled 5f shell has several states in r²SCAN, and a calculation can end in one that is up to 0.1 eV per atom above the lowest, with another gap and another ranking of the magnetic orders.", "With moments on an open 5f shell, the gap in r²SCAN+rVV10 was typically one to two thirds of HSE06's in our tests, both without spin–orbit coupling, which may narrow them.", "r²SCAN+rVV10 can choose the wrong magnetic order, or give one to a crystal that really has none."], "caution": "The crystal's structure or ground state is in some doubt; see the notes after the results.", "structure": {"cell": {"a": 8.169, "b": 4.759, "c": 8.845, "beta": 108.15}, "sites": [["Rb", "1a", 0, 0, 0], ["Rb", "1e", 0.5, 0.5, 0], ["Ac", "1f", 0, 0.5, 0.5], ["Pu", "1g", 0.5, 0, 0.5], ["Te", "2m", 0.2501, 0, 0.714], ["Te", "2n", 0.2771, 0.5, 0.2939]], "relaxed_in": "r²SCAN+rVV10", "starting_structure": "a calculated one from the Alexandria database"}, "ground_state": {"method": "r²SCAN+rVV10", "program": "dft", "energy_above_hull_meV_per_atom": 7, "magnetic_order": "antiferromagnetic"}, "notes_on_the_results": {"notes": ["The electrons settled in another state when the spectrum was calculated.", "The remaining notes are on the crystal's structure and ground state.", "The ground state's moments on plutonium are the spins alone, without the orbital moments that spin–orbit coupling brings. The real moments on plutonium, and their order, may be quite different, or they may vanish."]}, "run_times": {"this_calculation": ["r²SCAN+rVV10 single point with independent-particle optics (16 atoms, 64 k-points, 157 empty bands, k·p interpolation between the k-points, spin-polarised): 28 min on 16 vCPUs (AMD EPYC)."]}}